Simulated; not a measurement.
{"formula": "Y6In2Ga", "space_group": "P-62m", "property": "plasma frequency and Fermi velocity", "method": {"name": "r²SCAN", "program": "The DFT code and BoltzTraP2 26.3.1", "known_error": "In our tests on 28 metals, its plasma frequencies missed the measured ones by 13% in the median and were mostly too high, most of all in the magnets Fe and FeSn, at 1.7 and 2.6 times the measured."}, "notes": ["BoltzTraP2 interpolated the bands from 90 irreducible k-points. The sums over the Fermi surface are at 300 K, without spin–orbit coupling. The plasma frequency is Drude's, unscreened. All electrons are taken to have one mean free path λ, which isn't calculated. Correlations that make electrons heavier are left out.", "These are the figures of the magnetic order that is given, and can change much with that order.", "The remaining notes are on the crystal's structure and ground state.", "r²SCAN can give a metal moments that are too large, or that the real one lacks, and can choose the wrong order."], "caution": "Some of these results are doubtful; see the notes after them.", "values": {"plasma_frequency_eV": 2.64, "rms_fermi_velocity_1e5_m_per_s": 3.6, "resistivity_times_mean_free_path_1e-16_ohm_m2": 27.7, "lowest_plasma_frequency_eV": 1.18, "highest_plasma_frequency_eV": 4.26, "resistivity_times_mean_free_path_along_best_axis_1e-16_ohm_m2": 11.0, "resistivity_times_mean_free_path_along_worst_axis_1e-16_ohm_m2": 119, "spin_polarisation_of_current_percent": 31}, "structure": {"cell": {"a": 8.49, "c": 4.136}, "sites": [["Y", "3f", 0.2482, 0, 0], ["Y", "3g", 0.5985, 0, 0.5], ["In", "2c", "1/3", "2/3", 0], ["Ga", "1b", 0, 0, 0.5]], "relaxed_in": "r²SCAN", "starting_structure": "a calculated one from the Alexandria database"}, "ground_state": {"method": "r²SCAN", "program": "dft", "energy_above_hull_meV_per_atom": 0, "magnetic_order": "ferromagnetic"}, "notes_on_the_results": {"notes": ["The plasma frequency is 1.18 eV in the ab plane and 4.26 along c, with a root mean square of 2.64.", "The resistivity times λ is 119 × 10⁻¹⁶ Ω m² in the ab plane and 11.0 along c, with a harmonic mean of 27.7.", "The mean plasma frequency is 2.14 eV for the majority spin and 1.55 eV for the minority spin, which add in squares. In these sums the two spins have 0.46 and 0.13 states per eV and atom, with root-mean-square velocities of 3.31 and 4.43 × 10⁵ m/s. With one relaxation time, the current's spin polarisation is 31%, in favour of the majority spin.", "Its free electrons move almost only along one direction. Such a metal often opens a gap by a Peierls distortion, which needs a larger cell or less symmetry than the relaxation allows."]}, "run_times": {"this_property": ["r²SCAN single point with band energies, 3 runs (9 atoms, 432 k-points, spin-polarised): from 22 s (bands at 42 k-points) to 52 s (bands at 320 k-points) on 16 vCPUs (AMD EPYC), summing to 99 s.", "BoltzTraP2, band interpolation and Boltzmann transport, 2 runs (9 atoms): 6 s (15 bands, 42 irreducible k-points) and 7 s (14 bands, 90 irreducible k-points) on 4 vCPUs (Intel Xeon).", "Together these used 27 vCPU-minutes."]}}